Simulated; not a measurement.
{"material": "amorphous SiO₂/largely crystalline HfO₂ with an oxide layer of 50% Ce and 50% Mg", "family": "dipole layers between amorphous silica and largely crystalline hafnia", "design": {"dopant": "Ce", "codopant": "Mg", "share": 50}, "added_cations_1e14_per_cm2": {"Ce": 3.63, "Mg": 3.63}, "method": "Learned potentials made this structure. NEP89 quenched the two films, and PET-MAD relaxed them, and then, with every mass set to 25 u, melted the middle of the stack at 5000 K, held it at 3200 K for 4.5 ps, cooled it to 1400 K in 9 ps and then to 100 K, and relaxed it. r²SCAN at 500 eV (PAW, Γ point, dipole correction) then relaxed it for up to 12 steps, towards 0.12 eV/Å. Atoms tagged 0 stayed where the potentials put them, and those tagged 2 moved as one body. The undoped stacks' and crystalline oxides' values were calculated beforehand in the DFT code, with the same PAW files. A threshold shift is the vacuum step of a blank, which is the same stack with a layer of HfO₂, less this stack's.", "check_against_measurements": "This method missed its check: for six elements, differences between mean shifts were 0.32 V off, where 0.25 was allowed and predicting no change gives 0.44. That supports a large change's direction, and not its size. The other quantities are unchecked. No measured shift was compared for Ce.", "limits": "There is no silicon channel, gate metal or fixed charge, and the layer was put at the interface by hand. The potentials have no explicit long-range electrostatics. PET-MAD's energies favour large dipoles more than r²SCAN's do, so it probably exaggerates differences between layers. The slab's free faces can set its gap. The melt's height is fixed by an assumed volume for each oxide, which the added thickness mostly repeats.", "note": "This is one small glass. Its step scatters from glass to glass by 0.6 to 1.2 V, depending on the layer, so only the mean of many is a prediction. A state's shares are as the DFT code divides it among the atoms, and another division would give other shares.", "zero_of_the_shifts": "The blank only adds HfO₂ to HfO₂, which should shift nothing, yet its vacuum step lies 0.26 ± 0.05 V from that of the stack with no layer, for an unknown cause. So the zero of these shifts is unsure by about that much, and those from the blank were mostly more negative than the measured ones.", "threshold_shift_of_all_cells_V": {"mean": -0.422, "standard_error": 0.064, "cells": 125, "mean_from_the_stack_with_no_layer": -0.147}, "r2SCAN": {"vacuum_step_hafnia_less_silica_eV": -0.521, "slab_gap_eV": 0.733, "highest_filled_state_shares": {"O": 0.95, "Si": 0.0, "Hf": 0.04, "Ce": 0.0, "Mg": 0.0}, "lowest_empty_state_shares": {"O": 0.04, "Si": 0.0, "Hf": 0.0, "Ce": 0.95, "Mg": 0.0}, "threshold_shift_V": -0.581, "largest_force_left_eV_per_angstrom": 0.1, "dopants": {"Ce": {"effective_coordination_number": 4.25, "oxygen_bond_angstrom": 2.185, "share_of_its_oxygens_on_Si": 0.56, "share_of_its_oxygens_on_Hf": 0.44}, "Mg": {"effective_coordination_number": 4.29, "oxygen_bond_angstrom": 2.028, "share_of_its_oxygens_on_Si": 0.56, "share_of_its_oxygens_on_Hf": 0.62}}, "Si_O_Si_bridges": 40, "oxygens_on_one_Si": 16, "O_O_bonds": 0}, "structure_from_the_learned_potentials": {"cell_angstrom": [10.5, 10.5, 29.0], "elements": "O Si O Si O O Si Si O Si O Si O O O O Si O O O O Si Si O O O Si O O O O O Si O O O O Si O O O O Si O O Si Si Si O O O Si O O Si O O O O O O Si Si O O O O O Si Si Si Si O O O O O Hf O Hf O Hf O O O O Hf O O O Hf O O O Hf Hf O O O O O Hf O O O Hf O O O O O Hf Hf Hf Hf Hf Hf O O Hf O O O O Hf Hf O Hf O O Hf O Hf O O O O Hf Hf Hf O O O O O O O O Ce Mg Ce O O O O O Mg Ce O Mg O Ce Mg O", "tags": "11000111100000111010100001100110101010001001010000001100100111111111110012121112111122121221121111122122122212211212212221221212222211112212121111111111111111111111", "positions_angstrom": [[1.72, 6.355, 14.718], [0.896, 5.456, 15.78], [5.775, 4.204, 5.703], [0.482, 7.724, 6.347], [7.397, 4.171, 7.713], [2.696, 3.626, 10.124], [7.136, 0.038, 11.868], [4.484, 7.727, 11.972], [7.377, 5.243, 10.341], [7.151, 4.893, 6.266], [1.87, 5.605, 8.582], [2.647, 4.184, 8.592], [4.549, 8.046, 6.604], [10.038, 4.964, 7.578], [7.146, 2.515, 9.8], [6.834, 8.537, 15.543], [6.397, 6.488, 9.971], [0.224, 9.252, 5.802], [7.52, 7.669, 9.884], [6.677, 8.81, 7.717], [5.672, 0.424, 12.331], [1.114, 0.074, 6.255], [10.056, 5.0, 5.947], [2.691, 8.866, 8.508], [0.391, 0.531, 7.623], [1.398, 4.425, 12.315], [2.321, 3.22, 11.676], [0.072, 7.45, 7.922], [1.223, 1.496, 5.474], [10.054, 5.837, 10.04], [0.087, 10.165, 12.617], [8.544, 4.627, 5.442], [2.518, 8.842, 10.119], [0.797, 4.043, 5.466], [1.264, 1.935, 11.837], [3.434, 2.932, 5.758], [8.016, 9.52, 12.794], [5.918, 7.465, 7.236], [4.088, 4.281, 7.857], [10.306, 6.548, 5.464], [3.205, 7.313, 12.876], [8.363, 1.619, 7.808], [0.286, 5.98, 8.603], [9.24, 3.52, 11.0], [2.669, 10.062, 6.308], [9.475, 9.405, 13.548], [9.507, 0.617, 8.43], [7.537, 9.067, 9.063], [5.611, 6.534, 8.528], [2.092, 7.518, 6.295], [8.942, 9.605, 8.535], [4.738, 3.371, 6.66], [8.088, 1.416, 11.978], [9.659, 1.254, 9.902], [7.131, 2.637, 8.198], [1.788, 3.089, 7.72], [0.26, 1.894, 14.673], [5.706, 2.26, 7.431], [6.842, 6.506, 6.298], [4.731, 3.302, 15.704], [7.097, 10.121, 10.257], [8.504, 2.138, 10.61], [6.026, 7.598, 14.478], [5.288, 6.56, 11.144], [3.616, 2.849, 12.541], [4.003, 8.751, 10.808], [5.585, 8.266, 13.058], [1.811, 10.226, 10.575], [1.48, 0.308, 12.058], [8.878, 5.116, 10.917], [1.808, 2.898, 6.082], [3.081, 8.616, 6.942], [9.771, 7.883, 19.088], [2.049, 9.076, 23.554], [6.326, 2.864, 19.282], [5.549, 9.074, 23.55], [3.792, 1.368, 18.302], [7.996, 8.318, 19.569], [7.639, 1.429, 17.155], [3.8, 2.677, 23.116], [6.88, 4.44, 16.988], [4.371, 2.6, 19.696], [0.081, 10.095, 17.721], [5.535, 0.349, 19.914], [3.802, 4.146, 21.725], [7.302, 4.145, 21.734], [3.785, 6.384, 19.326], [2.058, 6.633, 23.498], [1.607, 8.932, 16.015], [0.299, 4.149, 21.737], [7.299, 2.672, 23.12], [7.219, 6.86, 18.413], [7.934, 3.174, 14.42], [9.049, 6.632, 23.505], [3.852, 9.812, 19.08], [0.367, 1.037, 19.231], [8.948, 10.378, 19.939], [6.119, 0.936, 15.062], [2.039, 10.474, 19.903], [2.053, 3.825, 23.546], [7.303, 1.42, 21.534], [2.997, 2.715, 16.876], [3.808, 6.674, 21.539], [0.292, 1.423, 21.539], [8.924, 5.054, 19.811], [5.552, 5.263, 22.022], [0.297, 9.395, 21.74], [7.302, 6.673, 21.543], [7.241, 9.496, 18.135], [3.798, 9.394, 21.733], [9.047, 3.824, 23.554], [7.116, 4.871, 18.913], [0.811, 8.174, 17.843], [3.801, 7.925, 23.126], [0.884, 0.364, 15.941], [0.299, 7.928, 23.133], [9.049, 5.264, 22.029], [1.517, 2.765, 19.678], [5.551, 1.38, 23.486], [7.3, 7.925, 23.13], [3.798, 1.419, 21.534], [9.28, 2.34, 19.132], [7.302, 9.392, 21.735], [5.551, 6.63, 23.499], [6.748, 2.689, 15.89], [0.298, 2.676, 23.124], [3.694, 3.925, 18.438], [5.55, 0.008, 22.016], [0.302, 6.675, 21.548], [9.047, 9.076, 23.558], [2.048, 0.012, 22.022], [5.547, 3.822, 23.546], [5.696, 8.043, 17.347], [9.17, 5.547, 12.428], [6.769, 6.172, 14.438], [4.66, 6.28, 17.559], [2.048, 1.384, 23.49], [9.048, 0.012, 22.023], [7.501, 1.141, 19.135], [2.052, 5.265, 22.024], [2.52, 8.022, 18.818], [9.046, 1.381, 23.497], [5.044, 8.133, 19.398], [5.45, 5.269, 19.977], [0.494, 6.28, 17.139], [10.05, 5.015, 14.967], [4.682, 7.287, 15.358], [1.595, 7.619, 10.672], [4.343, 1.242, 13.845], [7.623, 10.261, 16.018], [9.824, 3.17, 13.544], [2.647, 10.45, 13.105], [9.85, 7.822, 13.623], [4.373, 9.468, 17.228], [2.037, 5.465, 19.915], [2.807, 1.156, 15.553], [2.882, 7.901, 14.904], [0.387, 4.283, 19.082], [1.136, 1.779, 17.408], [5.252, 5.28, 15.96], [9.435, 10.08, 15.039], [1.064, 6.589, 12.478], [8.687, 6.249, 14.186], [1.751, 4.204, 16.336]]}, "structure_after_r2SCAN": {"cell_angstrom": [10.5, 10.5, 29.0], "elements": "O Si O Si O O Si Si O Si O Si O O O O Si O O O O Si Si O O O Si O O O O O Si O O O O Si O O O O Si O O Si Si Si O O O Si O O Si O O O O O O Si Si O O O O O Si Si Si Si O O O O O Hf O Hf O Hf O O O O Hf O O O Hf O O O Hf Hf O O O O O Hf O O O Hf O O O O O Hf Hf Hf Hf Hf Hf O O Hf O O O O Hf Hf O Hf O O Hf O Hf O O O O Hf Hf Hf O O O O O O O O Ce Mg Ce O O O O O Mg Ce O Mg O Ce Mg O", "tags": "11000111100000111010100001100110101010001001010000001100100111111111110012121112111122121221121111122122122212211212212221221212222211112212121111111111111111111111", "positions_angstrom": [[1.91, 6.669, 14.653], [1.066, 5.798, 15.723], [5.775, 4.204, 5.703], [0.482, 7.724, 6.347], [7.397, 4.171, 7.713], [2.73, 3.651, 10.114], [7.194, 0.083, 11.848], [4.59, 7.78, 11.864], [7.416, 5.247, 10.326], [7.151, 4.893, 6.266], [1.87, 5.605, 8.582], [2.647, 4.184, 8.592], [4.549, 8.046, 6.604], [10.038, 4.964, 7.578], [7.176, 2.546, 9.801], [7.027, 8.902, 15.322], [6.416, 6.473, 9.953], [0.224, 9.252, 5.802], [7.522, 7.669, 9.879], [6.677, 8.81, 7.717], [5.73, 0.478, 12.321], [1.114, 0.074, 6.255], [10.056, 5.0, 5.947], [2.691, 8.866, 8.508], [0.391, 0.531, 7.623], [1.469, 4.536, 12.294], [2.4, 3.319, 11.677], [0.072, 7.45, 7.922], [1.223, 1.496, 5.474], [10.082, 5.88, 10.038], [0.185, 10.217, 12.496], [8.544, 4.627, 5.442], [2.602, 8.921, 10.112], [0.797, 4.043, 5.466], [1.379, 2.017, 11.857], [3.434, 2.932, 5.758], [8.127, 9.594, 12.752], [5.918, 7.465, 7.236], [4.088, 4.281, 7.857], [10.306, 6.548, 5.464], [3.302, 7.455, 12.772], [8.363, 1.619, 7.808], [0.286, 5.98, 8.603], [9.285, 3.575, 11.0], [2.669, 10.062, 6.308], [9.59, 9.537, 13.504], [9.507, 0.617, 8.43], [7.537, 9.067, 9.063], [5.611, 6.534, 8.528], [2.092, 7.518, 6.295], [8.942, 9.605, 8.535], [4.738, 3.371, 6.66], [8.122, 1.474, 11.968], [9.686, 1.292, 9.888], [7.131, 2.637, 8.198], [1.788, 3.089, 7.72], [0.445, 2.091, 14.557], [5.706, 2.26, 7.431], [6.842, 6.506, 6.298], [4.907, 3.646, 15.573], [7.117, 10.134, 10.25], [8.543, 2.187, 10.604], [6.167, 7.929, 14.335], [5.308, 6.513, 11.122], [3.722, 3.014, 12.508], [4.133, 8.766, 10.663], [5.756, 8.388, 12.826], [2.023, 10.353, 10.596], [1.607, 0.39, 12.079], [8.911, 5.17, 10.913], [1.808, 2.898, 6.082], [3.081, 8.616, 6.942], [9.971, 8.291, 19.0], [2.345, 9.536, 23.362], [6.598, 3.318, 19.115], [5.845, 9.534, 23.358], [4.075, 1.816, 18.198], [8.187, 8.763, 19.4], [7.889, 1.869, 16.991], [4.096, 3.137, 22.924], [7.116, 4.826, 16.821], [4.643, 3.121, 19.544], [0.329, 10.445, 17.61], [5.864, 0.761, 19.73], [4.098, 4.606, 21.533], [7.597, 4.605, 21.542], [4.056, 6.848, 19.162], [2.354, 7.094, 23.306], [1.79, 9.217, 15.917], [0.595, 4.609, 21.545], [7.594, 3.132, 22.928], [7.471, 7.293, 18.215], [8.097, 3.603, 14.278], [9.344, 7.092, 23.313], [4.137, 10.265, 18.937], [0.631, 1.443, 19.071], [9.211, 10.829, 19.747], [6.35, 1.293, 14.935], [2.316, 10.918, 19.723], [2.349, 4.285, 23.354], [7.599, 1.88, 21.342], [3.204, 3.073, 16.796], [4.103, 7.135, 21.348], [0.588, 1.883, 21.347], [9.196, 5.479, 19.611], [5.848, 5.724, 21.83], [0.593, 9.855, 21.548], [7.598, 7.133, 21.351], [7.498, 9.909, 17.9], [4.094, 9.855, 21.541], [9.343, 4.284, 23.362], [7.382, 5.325, 18.726], [1.032, 8.543, 17.779], [4.096, 8.386, 22.934], [1.124, 0.64, 15.824], [0.595, 8.388, 22.941], [9.345, 5.725, 21.838], [1.839, 3.181, 19.439], [5.846, 1.841, 23.294], [7.595, 8.385, 22.938], [4.094, 1.88, 21.342], [9.573, 2.787, 18.95], [7.597, 9.852, 21.544], [5.847, 7.091, 23.307], [6.918, 3.071, 15.752], [0.594, 3.137, 22.932], [3.995, 4.367, 18.22], [5.846, 0.468, 21.825], [0.597, 7.136, 21.356], [9.343, 9.536, 23.366], [2.344, 0.472, 21.831], [5.843, 4.283, 23.354], [5.927, 8.483, 17.161], [9.224, 5.662, 12.397], [6.824, 6.453, 14.415], [4.913, 6.722, 17.388], [2.343, 1.845, 23.298], [9.344, 0.472, 21.832], [7.77, 1.607, 18.98], [2.348, 5.725, 21.832], [2.785, 8.465, 18.684], [9.341, 1.842, 23.305], [5.339, 8.58, 19.226], [5.724, 5.711, 19.787], [0.627, 6.665, 17.032], [10.283, 5.291, 14.844], [4.804, 7.784, 15.204], [1.622, 7.76, 10.709], [4.504, 1.44, 13.823], [7.84, 10.624, 15.924], [10.009, 3.394, 13.467], [2.697, 10.512, 13.213], [9.942, 7.944, 13.627], [4.631, 9.936, 17.081], [2.328, 5.893, 19.721], [3.04, 1.481, 15.468], [3.009, 8.312, 14.682], [0.643, 4.706, 18.912], [1.373, 2.1, 17.239], [5.432, 5.643, 15.843], [9.614, 10.304, 14.937], [1.123, 6.735, 12.517], [8.734, 6.342, 14.172], [1.894, 4.568, 16.344]]}, "run_times": ["melt and quench of 2 cells with the learned potential PET-MAD, 64 runs (164 atoms): 2,116 to 5,305 s each on 4 vCPUs (AMD EPYC, Intel Xeon).", "r²SCAN relaxation, 128 runs (164 atoms): 418 to 20,547 s each on 16 vCPUs (AMD EPYC, Intel Xeon).", "HSE06 single point, 4 runs (164 atoms): 503 to 865 s each on 16 vCPUs (AMD EPYC, Intel Xeon)."]}